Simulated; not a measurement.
{"series": "A molecule breaks one of a surface atom's bonds (the etchant: HCl; the surface: amorphous SiO₂ with 4.1 OH per nm²; the site: 1; the bond: to *O (a back bond); the atom's end groups: Cl₂; the atom's bonds to the solid: 2; the earlier steps: 1 × HCl)", "what_changes": "the proton's relay", "about": "These values are gathered from the members' own records, and the series may have further members that aren't given here. A pair of members is compared in the methods that have both. The methods disagree on it if two put it in opposite orders, each by more than any stated margin, and it's otherwise too close to tell if one is within that margin. Signs are counted likewise. A percentage is null where the mean size is within the margin. Agreement between methods doesn't show that they're right.", "quantities": [{"quantity": "the barrier from the lowest earlier minimum on the surface to the saddle, in eV", "methods_and_checks": ["Plane-wave PAW DFT on slabs in VASP 6.6.1, with no zero-point terms. A learned potential proposed the structures, r²SCAN+rVV10 converged them, and any other method is a single point on those. Where 17 saddles from the same search were set against experiments, mostly for small molecules on silicon and metals, r²SCAN+rVV10's energy from the gas was off by 0.38 eV on average (70% of their mean size), and too low in 16. Against seven measured activation energies of eliminations from silanes, halodisilanes and germanes in the gas, r²SCAN+rVV10 with zero-point terms was off by 0.18 eV on average (8%), and missed our mark on the changes between like reactions (0.28 eV off, or about 100% of their mean size). On those molecules ωB97M-V (7%) and CCSD(T) (5%) met our marks. The highest step of one atom's removal didn't predict the measured activation energies of eight whole etches of Si and SiO₂, and missed our mark. Three of those, all by halogens or their atoms, had a stage for which no path to a stable product was found, and the other five were off by 0.8 eV on average (about 80%). These checks, and any counts of repeated searches, are from calculations in our DFT code, another code. The quickest 26 of 28 steps that were searched afresh in both codes had the same sort of outcome, though in one a search found only a part of the path. Their r²SCAN+rVV10 barriers and other energies differed by a mean 0.018 eV (under 2%), and by at most 0.05 eV but for two reaction energies (0.13 and 0.28 eV), whose searches probably found different products. The other 2 weren't compared. RPBE has no dispersion term, so can put a state that dispersion binds, as it does a large adsorbed molecule, far too high. The methods' agreement is therefore also counted without it. A value “on a cluster” is a hybrid's on the slab, corrected to the named method on a cluster that is cut from it, and so isn't independent of that hybrid's."], "members": [{"member": "H₂O", "note": "Its own record lists a doubt. In its adsorbed complex a proton is shared or has passed to a base.", "r²SCAN+rVV10": 0.96, "CCSD(T) on a cluster": 1.08, "HSE06-D3(BJ)": 1.02, "rev-vdW-DF2": 0.91, "RPBE": 1.2, "ωB97M-V on a cluster": 0.98}, {"member": "none", "note": "Its own record lists a doubt.", "r²SCAN+rVV10": 1.39, "CCSD(T) on a cluster": 1.69, "HSE06-D3(BJ)": 1.48, "rev-vdW-DF2": 1.3, "RPBE": 1.5, "ωB97M-V on a cluster": 1.58}], "agreement": {"margin": 0.03, "all methods but CCSD(T) on a cluster and RPBE and ωB97M-V on a cluster": {"on_each_member's_sign": {"agree": 2, "disagree": 0}, "on_each_pair's_order": {"agree": 1, "disagree": 0}}, "all methods": {"on_each_member's_sign": {"agree": 2, "disagree": 0}, "on_each_pair's_order": {"agree": 1, "disagree": 0}}, "HSE06-D3(BJ) against r²SCAN+rVV10": {"on_each_member's_sign": {"agree": 2, "disagree": 0}, "on_each_pair's_order": {"agree": 1, "disagree": 0}, "mean_difference": 0.075, "mean_absolute_difference_as_percent_of_the_mean_size": 6.4, "mean_absolute_difference_in_changes_between_members_as_percent_of_their_mean_size": 7.0}, "rev-vdW-DF2 against r²SCAN+rVV10": {"on_each_member's_sign": {"agree": 2, "disagree": 0}, "on_each_pair's_order": {"agree": 1, "disagree": 0}, "mean_difference": -0.07, "mean_absolute_difference_as_percent_of_the_mean_size": 6.0, "mean_absolute_difference_in_changes_between_members_as_percent_of_their_mean_size": 9.3}, "CCSD(T) on a cluster against r²SCAN+rVV10": {"on_each_member's_sign": {"agree": 2, "disagree": 0}, "on_each_pair's_order": {"agree": 1, "disagree": 0}, "mean_difference": 0.21, "mean_absolute_difference_as_percent_of_the_mean_size": 17.9, "mean_absolute_difference_in_changes_between_members_as_percent_of_their_mean_size": 41.9}, "RPBE against r²SCAN+rVV10": {"on_each_member's_sign": {"agree": 2, "disagree": 0}, "on_each_pair's_order": {"agree": 1, "disagree": 0}, "mean_difference": 0.175, "mean_absolute_difference_as_percent_of_the_mean_size": 14.9, "mean_absolute_difference_in_changes_between_members_as_percent_of_their_mean_size": 30.2}, "ωB97M-V on a cluster against r²SCAN+rVV10": {"on_each_member's_sign": {"agree": 2, "disagree": 0}, "on_each_pair's_order": {"agree": 1, "disagree": 0}, "mean_difference": 0.105, "mean_absolute_difference_as_percent_of_the_mean_size": 8.9, "mean_absolute_difference_in_changes_between_members_as_percent_of_their_mean_size": 39.5}}}, {"quantity": "the largest rise on the whole way from the reactants to the products, any desorption included, in eV", "methods_and_checks": ["Plane-wave PAW DFT on slabs in VASP 6.6.1, with no zero-point terms. A learned potential proposed the structures, r²SCAN+rVV10 converged them, and any other method is a single point on those. Where 17 saddles from the same search were set against experiments, mostly for small molecules on silicon and metals, r²SCAN+rVV10's energy from the gas was off by 0.38 eV on average (70% of their mean size), and too low in 16. Against seven measured activation energies of eliminations from silanes, halodisilanes and germanes in the gas, r²SCAN+rVV10 with zero-point terms was off by 0.18 eV on average (8%), and missed our mark on the changes between like reactions (0.28 eV off, or about 100% of their mean size). On those molecules ωB97M-V (7%) and CCSD(T) (5%) met our marks. The highest step of one atom's removal didn't predict the measured activation energies of eight whole etches of Si and SiO₂, and missed our mark. Three of those, all by halogens or their atoms, had a stage for which no path to a stable product was found, and the other five were off by 0.8 eV on average (about 80%). These checks, and any counts of repeated searches, are from calculations in our DFT code, another code. The quickest 26 of 28 steps that were searched afresh in both codes had the same sort of outcome, though in one a search found only a part of the path. Their r²SCAN+rVV10 barriers and other energies differed by a mean 0.018 eV (under 2%), and by at most 0.05 eV but for two reaction energies (0.13 and 0.28 eV), whose searches probably found different products. The other 2 weren't compared. RPBE has no dispersion term, so can put a state that dispersion binds, as it does a large adsorbed molecule, far too high. The methods' agreement is therefore also counted without it. A value “on a cluster” is a hybrid's on the slab, corrected to the named method on a cluster that is cut from it, and so isn't independent of that hybrid's."], "members": [{"member": "H₂O", "note": "Its own record lists a doubt. In its adsorbed complex a proton is shared or has passed to a base. It includes the relay's own desorption.", "r²SCAN+rVV10": 1.13, "CCSD(T) on a cluster": 1.08, "HSE06-D3(BJ)": 1.07, "rev-vdW-DF2": 1.04, "RPBE": 1.2, "ωB97M-V on a cluster": 1.01}, {"member": "none", "note": "Its own record lists a doubt.", "r²SCAN+rVV10": 1.39, "CCSD(T) on a cluster": 1.69, "HSE06-D3(BJ)": 1.48, "rev-vdW-DF2": 1.3, "RPBE": 1.5, "ωB97M-V on a cluster": 1.58}], "agreement": {"margin": 0.03, "all methods but CCSD(T) on a cluster and RPBE and ωB97M-V on a cluster": {"on_each_member's_sign": {"agree": 2, "disagree": 0}, "on_each_pair's_order": {"agree": 1, "disagree": 0}}, "all methods": {"on_each_member's_sign": {"agree": 2, "disagree": 0}, "on_each_pair's_order": {"agree": 1, "disagree": 0}}, "HSE06-D3(BJ) against r²SCAN+rVV10": {"on_each_member's_sign": {"agree": 2, "disagree": 0}, "on_each_pair's_order": {"agree": 1, "disagree": 0}, "mean_difference": 0.015, "mean_absolute_difference_as_percent_of_the_mean_size": 6.0, "mean_absolute_difference_in_changes_between_members_as_percent_of_their_mean_size": 57.7}, "rev-vdW-DF2 against r²SCAN+rVV10": {"on_each_member's_sign": {"agree": 2, "disagree": 0}, "on_each_pair's_order": {"agree": 1, "disagree": 0}, "mean_difference": -0.09, "mean_absolute_difference_as_percent_of_the_mean_size": 7.1, "mean_absolute_difference_in_changes_between_members_as_percent_of_their_mean_size": 0.0}, "CCSD(T) on a cluster against r²SCAN+rVV10": {"on_each_member's_sign": {"agree": 2, "disagree": 0}, "on_each_pair's_order": {"agree": 1, "disagree": 0}, "mean_difference": 0.125, "mean_absolute_difference_as_percent_of_the_mean_size": 13.9, "mean_absolute_difference_in_changes_between_members_as_percent_of_their_mean_size": 134.6}, "RPBE against r²SCAN+rVV10": {"on_each_member's_sign": {"agree": 2, "disagree": 0}, "on_each_pair's_order": {"agree": 1, "disagree": 0}, "mean_difference": 0.09, "mean_absolute_difference_as_percent_of_the_mean_size": 7.1, "mean_absolute_difference_in_changes_between_members_as_percent_of_their_mean_size": 15.4}, "ωB97M-V on a cluster against r²SCAN+rVV10": {"on_each_member's_sign": {"agree": 2, "disagree": 0}, "on_each_pair's_order": {"agree": 1, "disagree": 0}, "mean_difference": 0.035, "mean_absolute_difference_as_percent_of_the_mean_size": 12.3, "mean_absolute_difference_in_changes_between_members_as_percent_of_their_mean_size": 119.2}}}, {"quantity": "the saddle's energy from the gas, in eV", "methods_and_checks": ["Plane-wave PAW DFT on slabs in VASP 6.6.1, with no zero-point terms. A learned potential proposed the structures, r²SCAN+rVV10 converged them, and any other method is a single point on those. Where 17 saddles from the same search were set against experiments, mostly for small molecules on silicon and metals, r²SCAN+rVV10's energy from the gas was off by 0.38 eV on average (70% of their mean size), and too low in 16. Against seven measured activation energies of eliminations from silanes, halodisilanes and germanes in the gas, r²SCAN+rVV10 with zero-point terms was off by 0.18 eV on average (8%), and missed our mark on the changes between like reactions (0.28 eV off, or about 100% of their mean size). On those molecules ωB97M-V (7%) and CCSD(T) (5%) met our marks. The highest step of one atom's removal didn't predict the measured activation energies of eight whole etches of Si and SiO₂, and missed our mark. Three of those, all by halogens or their atoms, had a stage for which no path to a stable product was found, and the other five were off by 0.8 eV on average (about 80%). These checks, and any counts of repeated searches, are from calculations in our DFT code, another code. The quickest 26 of 28 steps that were searched afresh in both codes had the same sort of outcome, though in one a search found only a part of the path. Their r²SCAN+rVV10 barriers and other energies differed by a mean 0.018 eV (under 2%), and by at most 0.05 eV but for two reaction energies (0.13 and 0.28 eV), whose searches probably found different products. The other 2 weren't compared. RPBE has no dispersion term, so can put a state that dispersion binds, as it does a large adsorbed molecule, far too high. The methods' agreement is therefore also counted without it. A value “on a cluster” is a hybrid's on the slab, corrected to the named method on a cluster that is cut from it, and so isn't independent of that hybrid's."], "members": [{"member": "H₂O", "note": "Its own record lists a doubt. In its adsorbed complex a proton is shared or has passed to a base.", "r²SCAN+rVV10": -0.31, "CCSD(T) on a cluster": 0.09, "HSE06-D3(BJ)": -0.19, "rev-vdW-DF2": -0.31, "RPBE": 0.81, "ωB97M-V on a cluster": -0.1}, {"member": "none", "note": "Its own record lists a doubt.", "r²SCAN+rVV10": 0.99, "CCSD(T) on a cluster": 1.28, "HSE06-D3(BJ)": 1.05, "rev-vdW-DF2": 0.91, "RPBE": 1.49, "ωB97M-V on a cluster": 1.15}], "agreement": {"margin": 0.03, "all methods but CCSD(T) on a cluster and RPBE and ωB97M-V on a cluster": {"on_each_member's_sign": {"agree": 2, "disagree": 0}, "on_each_pair's_order": {"agree": 1, "disagree": 0}}, "all methods": {"on_each_member's_sign": {"agree": 1, "disagree": 1}, "on_each_pair's_order": {"agree": 1, "disagree": 0}}, "HSE06-D3(BJ) against r²SCAN+rVV10": {"on_each_member's_sign": {"agree": 2, "disagree": 0}, "on_each_pair's_order": {"agree": 1, "disagree": 0}, "mean_difference": 0.09, "mean_absolute_difference_as_percent_of_the_mean_size": 13.8, "mean_absolute_difference_in_changes_between_members_as_percent_of_their_mean_size": 4.6}, "rev-vdW-DF2 against r²SCAN+rVV10": {"on_each_member's_sign": {"agree": 2, "disagree": 0}, "on_each_pair's_order": {"agree": 1, "disagree": 0}, "mean_difference": -0.04, "mean_absolute_difference_as_percent_of_the_mean_size": 6.2, "mean_absolute_difference_in_changes_between_members_as_percent_of_their_mean_size": 6.2}, "CCSD(T) on a cluster against r²SCAN+rVV10": {"on_each_member's_sign": {"agree": 1, "disagree": 1}, "on_each_pair's_order": {"agree": 1, "disagree": 0}, "mean_difference": 0.345, "mean_absolute_difference_as_percent_of_the_mean_size": 53.1, "mean_absolute_difference_in_changes_between_members_as_percent_of_their_mean_size": 8.5}, "RPBE against r²SCAN+rVV10": {"on_each_member's_sign": {"agree": 1, "disagree": 1}, "on_each_pair's_order": {"agree": 1, "disagree": 0}, "mean_difference": 0.81, "mean_absolute_difference_as_percent_of_the_mean_size": 124.6, "mean_absolute_difference_in_changes_between_members_as_percent_of_their_mean_size": 47.7}, "ωB97M-V on a cluster against r²SCAN+rVV10": {"on_each_member's_sign": {"agree": 2, "disagree": 0}, "on_each_pair's_order": {"agree": 1, "disagree": 0}, "mean_difference": 0.185, "mean_absolute_difference_as_percent_of_the_mean_size": 28.5, "mean_absolute_difference_in_changes_between_members_as_percent_of_their_mean_size": 3.8}}}, {"quantity": "the adsorption energy, in eV", "methods_and_checks": ["Plane-wave PAW DFT on slabs in VASP 6.6.1, with no zero-point terms. A learned potential proposed the structures, r²SCAN+rVV10 converged them, and any other method is a single point on those. Where 17 saddles from the same search were set against experiments, mostly for small molecules on silicon and metals, r²SCAN+rVV10's energy from the gas was off by 0.38 eV on average (70% of their mean size), and too low in 16. Against seven measured activation energies of eliminations from silanes, halodisilanes and germanes in the gas, r²SCAN+rVV10 with zero-point terms was off by 0.18 eV on average (8%), and missed our mark on the changes between like reactions (0.28 eV off, or about 100% of their mean size). On those molecules ωB97M-V (7%) and CCSD(T) (5%) met our marks. The highest step of one atom's removal didn't predict the measured activation energies of eight whole etches of Si and SiO₂, and missed our mark. Three of those, all by halogens or their atoms, had a stage for which no path to a stable product was found, and the other five were off by 0.8 eV on average (about 80%). These checks, and any counts of repeated searches, are from calculations in our DFT code, another code. The quickest 26 of 28 steps that were searched afresh in both codes had the same sort of outcome, though in one a search found only a part of the path. Their r²SCAN+rVV10 barriers and other energies differed by a mean 0.018 eV (under 2%), and by at most 0.05 eV but for two reaction energies (0.13 and 0.28 eV), whose searches probably found different products. The other 2 weren't compared. RPBE has no dispersion term, so can put a state that dispersion binds, as it does a large adsorbed molecule, far too high. The methods' agreement is therefore also counted without it. A value “on a cluster” is a hybrid's on the slab, corrected to the named method on a cluster that is cut from it, and so isn't independent of that hybrid's."], "members": [{"member": "H₂O", "note": "Its own record lists a doubt. In its adsorbed complex a proton is shared or has passed to a base.", "r²SCAN+rVV10": -1.27, "CCSD(T) on a cluster": -0.99, "HSE06-D3(BJ)": -1.2, "rev-vdW-DF2": -1.22, "RPBE": -0.38, "ωB97M-V on a cluster": -1.08}, {"member": "none", "note": "Its own record lists a doubt.", "r²SCAN+rVV10": -0.4, "CCSD(T) on a cluster": -0.41, "HSE06-D3(BJ)": -0.44, "rev-vdW-DF2": -0.4, "RPBE": -0.01, "ωB97M-V on a cluster": -0.43}], "agreement": {"margin": 0.03, "all methods but CCSD(T) on a cluster and RPBE and ωB97M-V on a cluster": {"on_each_member's_sign": {"agree": 2, "disagree": 0}, "on_each_pair's_order": {"agree": 1, "disagree": 0}}, "all methods": {"on_each_member's_sign": {"agree": 1, "disagree": 0, "too_close_to_tell": 1}, "on_each_pair's_order": {"agree": 1, "disagree": 0}}, "HSE06-D3(BJ) against r²SCAN+rVV10": {"on_each_member's_sign": {"agree": 2, "disagree": 0}, "on_each_pair's_order": {"agree": 1, "disagree": 0}, "mean_difference": 0.015, "mean_absolute_difference_as_percent_of_the_mean_size": 6.6, "mean_absolute_difference_in_changes_between_members_as_percent_of_their_mean_size": 12.6}, "rev-vdW-DF2 against r²SCAN+rVV10": {"on_each_member's_sign": {"agree": 2, "disagree": 0}, "on_each_pair's_order": {"agree": 1, "disagree": 0}, "mean_difference": 0.025, "mean_absolute_difference_as_percent_of_the_mean_size": 3.0, "mean_absolute_difference_in_changes_between_members_as_percent_of_their_mean_size": 5.7}, "CCSD(T) on a cluster against r²SCAN+rVV10": {"on_each_member's_sign": {"agree": 2, "disagree": 0}, "on_each_pair's_order": {"agree": 1, "disagree": 0}, "mean_difference": 0.135, "mean_absolute_difference_as_percent_of_the_mean_size": 17.4, "mean_absolute_difference_in_changes_between_members_as_percent_of_their_mean_size": 33.3}, "RPBE against r²SCAN+rVV10": {"on_each_member's_sign": {"agree": 1, "disagree": 0, "too_close_to_tell": 1}, "on_each_pair's_order": {"agree": 1, "disagree": 0}, "mean_difference": 0.64, "mean_absolute_difference_as_percent_of_the_mean_size": 76.6, "mean_absolute_difference_in_changes_between_members_as_percent_of_their_mean_size": 57.5}, "ωB97M-V on a cluster against r²SCAN+rVV10": {"on_each_member's_sign": {"agree": 2, "disagree": 0}, "on_each_pair's_order": {"agree": 1, "disagree": 0}, "mean_difference": 0.08, "mean_absolute_difference_as_percent_of_the_mean_size": 13.2, "mean_absolute_difference_in_changes_between_members_as_percent_of_their_mean_size": 25.3}}}, {"quantity": "the reaction energy, in eV", "methods_and_checks": ["Plane-wave PAW DFT on slabs in VASP 6.6.1, with no zero-point terms. A learned potential proposed the structures, r²SCAN+rVV10 converged them, and any other method is a single point on those. Where 17 saddles from the same search were set against experiments, mostly for small molecules on silicon and metals, r²SCAN+rVV10's energy from the gas was off by 0.38 eV on average (70% of their mean size), and too low in 16. Against seven measured activation energies of eliminations from silanes, halodisilanes and germanes in the gas, r²SCAN+rVV10 with zero-point terms was off by 0.18 eV on average (8%), and missed our mark on the changes between like reactions (0.28 eV off, or about 100% of their mean size). On those molecules ωB97M-V (7%) and CCSD(T) (5%) met our marks. The highest step of one atom's removal didn't predict the measured activation energies of eight whole etches of Si and SiO₂, and missed our mark. Three of those, all by halogens or their atoms, had a stage for which no path to a stable product was found, and the other five were off by 0.8 eV on average (about 80%). These checks, and any counts of repeated searches, are from calculations in our DFT code, another code. The quickest 26 of 28 steps that were searched afresh in both codes had the same sort of outcome, though in one a search found only a part of the path. Their r²SCAN+rVV10 barriers and other energies differed by a mean 0.018 eV (under 2%), and by at most 0.05 eV but for two reaction energies (0.13 and 0.28 eV), whose searches probably found different products. The other 2 weren't compared. RPBE has no dispersion term, so can put a state that dispersion binds, as it does a large adsorbed molecule, far too high. The methods' agreement is therefore also counted without it. A value “on a cluster” is a hybrid's on the slab, corrected to the named method on a cluster that is cut from it, and so isn't independent of that hybrid's. A relay comes back unchanged, so it can't change this energy. Any differences here only show which forms of the surface and the product each case's search found."], "members": [{"member": "H₂O", "note": "Its own record lists a doubt. In its adsorbed complex a proton is shared or has passed to a base.", "r²SCAN+rVV10": -0.14, "CCSD(T) on a cluster": 0.0, "HSE06-D3(BJ)": -0.13, "rev-vdW-DF2": -0.17, "RPBE": -0.04, "ωB97M-V on a cluster": -0.07}, {"member": "none", "note": "Its own record lists a doubt.", "r²SCAN+rVV10": -0.14, "CCSD(T) on a cluster": 0.0, "HSE06-D3(BJ)": -0.13, "rev-vdW-DF2": -0.18, "RPBE": -0.06, "ωB97M-V on a cluster": -0.07}], "agreement": {"margin": 0.03, "all methods but CCSD(T) on a cluster and RPBE and ωB97M-V on a cluster": {"on_each_member's_sign": {"agree": 2, "disagree": 0}, "on_each_pair's_order": {"agree": 0, "disagree": 0, "too_close_to_tell": 1}}, "all methods": {"on_each_member's_sign": {"agree": 0, "disagree": 0, "too_close_to_tell": 2}, "on_each_pair's_order": {"agree": 0, "disagree": 0, "too_close_to_tell": 1}}, "HSE06-D3(BJ) against r²SCAN+rVV10": {"on_each_member's_sign": {"agree": 2, "disagree": 0}, "on_each_pair's_order": {"agree": 0, "disagree": 0, "too_close_to_tell": 1}, "mean_difference": 0.01, "mean_absolute_difference_as_percent_of_the_mean_size": 7.1, "mean_absolute_difference_in_changes_between_members_as_percent_of_their_mean_size": null}, "rev-vdW-DF2 against r²SCAN+rVV10": {"on_each_member's_sign": {"agree": 2, "disagree": 0}, "on_each_pair's_order": {"agree": 0, "disagree": 0, "too_close_to_tell": 1}, "mean_difference": -0.035, "mean_absolute_difference_as_percent_of_the_mean_size": 25.0, "mean_absolute_difference_in_changes_between_members_as_percent_of_their_mean_size": null}, "CCSD(T) on a cluster against r²SCAN+rVV10": {"on_each_member's_sign": {"agree": 0, "disagree": 0, "too_close_to_tell": 2}, "on_each_pair's_order": {"agree": 0, "disagree": 0, "too_close_to_tell": 1}, "mean_difference": 0.14, "mean_absolute_difference_as_percent_of_the_mean_size": 100.0, "mean_absolute_difference_in_changes_between_members_as_percent_of_their_mean_size": null}, "RPBE against r²SCAN+rVV10": {"on_each_member's_sign": {"agree": 2, "disagree": 0}, "on_each_pair's_order": {"agree": 0, "disagree": 0, "too_close_to_tell": 1}, "mean_difference": 0.09, "mean_absolute_difference_as_percent_of_the_mean_size": 64.3, "mean_absolute_difference_in_changes_between_members_as_percent_of_their_mean_size": null}, "ωB97M-V on a cluster against r²SCAN+rVV10": {"on_each_member's_sign": {"agree": 2, "disagree": 0}, "on_each_pair's_order": {"agree": 0, "disagree": 0, "too_close_to_tell": 1}, "mean_difference": 0.07, "mean_absolute_difference_as_percent_of_the_mean_size": 50.0, "mean_absolute_difference_in_changes_between_members_as_percent_of_their_mean_size": null}}}]}